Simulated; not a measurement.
{"formula": "Ti4C2Se", "space_group": "Cmcm", "property": "relaxed structure and formation energy", "method": {"name": "r²SCAN", "program": "dft", "known_error": "On alloys and other crystals with few anions or none in our tests, it missed measured formation enthalpies by 0.05 eV per atom and volumes by 1.5% on average. Its competing phases and elements may have used any of our builds. Put on one zero, their energies agreed within 0.13 meV per atom in nine of ten, but about one magnetic run in fifty ended in another state."}, "notes": ["A learned potential took the relaxation's first steps, and DFT finished it. No distortion of lower symmetry was looked for, except any that an order of spins or orbitals brings, so the crystal may be unstable against one.", "The hull is built from a list of measured and predicted phases of these elements, in the same method. Most of those were relaxed by a learned potential and then loosely by DFT, which in a few left the potential's cell as it was.", "In our tests the cohesive energies of 22 transition metals missed by 0.4 eV per atom on average, and a compound carries its elements' errors in proportion.", "The states at the Fermi level are averaged over about 0.1 eV.", "A label such as Ti1 counts that element's sites, in the structure's order.", "The formation energy is relative to ω-Ti (lower in r²SCAN than its usual form), graphite and trigonal Se.", "Our list of phases has no other structure of this formula, so none was compared."], "structure": {"cell": {"a": 3.226, "b": 10.416, "c": 10.768}, "sites": [["Ti", "4a", 0, 0, 0], ["Ti", "4c", 0, 0.4226, 0.25], ["Ti", "8f", 0, 0.2582, 0.6051], ["C", "8f", 0, 0.3656, 0.0618], ["Se", "4c", 0, 0.1095, 0.25]], "relaxed_in": "r²SCAN", "before_relaxation": {"source": "a calculated one from the Alexandria database", "space_group": "Cmcm", "cell": {"a": 3.234, "b": 10.371, "c": 10.875}, "sites": [["Ti", "4a", 0, 0, 0], ["Ti", "4c", 0, 0.4216, 0.25], ["Ti", "8f", 0, 0.2596, 0.6048], ["C", "8f", 0, 0.3658, 0.062], ["Se", "4c", 0, 0.1103, 0.25]]}}, "values": {"formation_energy_eV_per_atom": -0.985, "energy_above_hull_meV_per_atom": 50, "cohesive_energy_eV_per_atom": 6.2, "band_gap_eV": 0.0, "states_at_fermi_level_per_eV_per_atom": 0.59, "unenhanced_sommerfeld_coefficient_mJ_per_K2_per_mol_of_atoms": 1.4, "density_g_per_cm3": 5.41, "volume_Å3_per_atom": 12.92, "magnetic_order": "none", "dimensions_of_bonding": 3, "is_polar": false, "nearest_neighbours_Å": {"Ti–C": 2.11, "Ti–Se": 2.53}, "neighbours": {"Ti1": "4 C at 2.24 Å, 12 Ti at 2.92 to 3.24 Å and 2 Se at 2.92 Å [TiC₄Se₂ octahedron]", "Ti2": "2 C at 2.11 Å (147° apart), 2 Se at 2.53 Å and 10 Ti (4 at 2.93, 2 at 3.23 and 4 at 3.24 Å) [1 more Se at 3.26 Å]", "Ti3": "3 C at 2.12 Å, 2 Se at 2.63 Å and 10 Ti at 2.78 to 3.23 Å", "C": "6 Ti (1 at 2.11, 3 at 2.12 and 2 at 2.24 Å)", "Se": "8 Ti (2 at 2.53, 4 at 2.63 and 2 at 2.92 Å)"}, "lowest_mixture_of_other_formulas": [{"formula": "Ti3C2", "space_group": "Fddd", "share_of_atoms": 0.357, "formation_energy_eV_per_atom": -0.903, "structure_is_from": "Alexandria"}, {"formula": "Ti3CSe", "space_group": "Cmcm", "share_of_atoms": 0.357, "formation_energy_eV_per_atom": -1.017, "structure_is_from": "Alexandria"}, {"formula": "Ti2CSe", "space_group": "P6_3/mmc", "share_of_atoms": 0.286, "formation_energy_eV_per_atom": -1.22, "structure_is_by_analogy": true}], "energy_above_that_mixture_meV_per_atom": 50}, "notes_on_the_results": {"notes": ["Through its 4 C and 2 Se, Ti1 shares edges with 12 Ti, and corners with 10 Ti (Ti–C/Se–Ti 134 to 175°). Through its 2 C and 2 Se, Ti2 shares edges with 6 Ti, and corners with 12 Ti (Ti–C/Se–Ti 79 to 164°). Through its 3 C and 2 Se, Ti3 shares edges with 9 Ti, and corners with 11 Ti (Ti–C/Se–Ti 88 to 175°).", "No lower state came from starting with parallel or opposed spins."]}, "run_times": {"relaxation_and_ground_state": ["The learned potential PET-MAD, first guess at the structure, which DFT may not use (14 atoms): 15 s on 4 vCPUs (Intel Xeon).", "r²SCAN single point, 9 runs (14 atoms): from 16 s (192 k-points, light settings) to 41 s (192 k-points, spin-polarised, light settings) on 4 vCPUs (AMD EPYC), summing to 4.6 min.", "r²SCAN single point, 3 runs: from 9 s (14 atoms, 450 k-points) to 17 s (28 atoms, 96 k-points, spin-polarised, light settings) on 16 vCPUs (AMD EPYC), summing to 41 s.", "r²SCAN relaxation (14 atoms, 240 k-points, 5 steps): 12 s on 16 vCPUs (AMD EPYC).", "r²SCAN single point with band energies (14 atoms, 240 k-points, bands at 240 k-points): 16 s on 16 vCPUs (AMD EPYC).", "Together these used 38 vCPU-minutes."]}}